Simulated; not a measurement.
{"formula": "SrO", "space_group": "Fm-3m", "property": "the optical frequencies, with the atoms that move in each", "method": {"name": "lattice dynamics at Γ, starting from the crystal as relaxed in r²SCAN+rVV10", "program": "our DFT code", "run_in": "r²SCAN+rVV10", "as_run": ["Our DFT code calculated the vibrations at Γ from displacements in r²SCAN+rVV10, for the relaxed crystal."], "in_general": "The harmonic frequencies at the zone centre of the primitive cell are calculated in the ground state's own method and magnetic order, for a metal or an insulator. They leave out the longitudinal shift, anharmonicity and the rest of the zone, so they can't show that a crystal is stable. Against 15 or more crystals' measurements, r²SCAN's and HSE06's highest frequency was typically 2 or 3% off, more if soft. Our DFT code gives the force constants, or VASP the forces on displaced atoms, from which our own scripts take them. The scripts impose the crystal's symmetry and the acoustic sum rule, and find the modes."}, "notes": ["Our DFT code calculated the vibrations at Γ from displacements in r²SCAN+rVV10, for the relaxed crystal."], "structure": {"cell": {"a": 5.14}, "sites": [["Sr", "4a", 0, 0, 0], ["O", "4b", 0.5, 0.5, 0.5]], "relaxed_in": "r²SCAN+rVV10", "starting_structure": "a measured one from the Crystallography Open Database"}, "values": {"lowest_optical_vibration_at_Γ_in_cm⁻¹": 222, "highest_vibration_at_Γ_without_the_longitudinal_shift_in_cm⁻¹": 222}, "notes_on_the_results": {"notes": ["Optical vibrations at Γ in cm⁻¹: 222 (×3). Its kinetic energy is 85% O and 15% Sr. In a polar crystal these are the transverse frequencies.", "Each element's frequency in cm⁻¹, if one of its atoms moved in every primitive cell, all in step, with the other atoms held, as a root mean square over sites and directions: Sr 87 and O 204. That leaves out the forces between an atom and its own copies, the nearest 3.6 Å away, so an atom that moved alone could be far faster. The root mean square of all the frequencies at Γ, with the three acoustic ones as zero, is 157 cm⁻¹."]}, "run_times": {"this_calculation": ["Our DFT code, r²SCAN+rVV10 finite-difference Γ-point phonons with their ground state (2 atoms, 7×7×7 k-mesh): 13 s on 4 vCPUs (Intel Xeon)."]}}